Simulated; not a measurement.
{"formula": "LaRhIn", "space_group": "P-62m", "property": "thermal expansion", "method": {"name": "the quasi-harmonic approximation to first order (Grüneisen's relation), by finite displacements in r²SCAN", "program": "The DFT code for the forces and stresses, with our own scripts for the phonons and their sums", "known_error": "In our test of r²SCAN on 24 metals, mostly elements, the mean coefficient near 300 K was typically 10% from the measured one, and nine in ten were within 27%, while along an axis r²SCAN and PBEsol differed by up to 7 × 10⁻⁶/K in seven metals, and by 17 in a layered one."}, "notes": ["The phonons are frozen waves at 2 special wavevectors, in supercells of up to 36 atoms, with the crystal pulled and pushed by up to 0.8%.", "The modes and the stiffness are kept as at 0 K, so above 300 K a real crystal's coefficient usually rises further than these do.", "The full quasi-harmonic approximation, which lets the crystal soften as it swells, is no surer than the first order. Here the full approximation takes each frequency as a straight line in the strain. In our test on seven cubic crystals, a fifth to a third of its rise over the first-order value came from that simplification.", "In our test, a finer set of wavevectors typically moved the Grüneisen parameter of a group of modes by under 0.1, but by up to 0.4, and its mean frequency by up to 6%.", "The listed modes are at the volume of 0 K, and their Grüneisen parameters are for pressure from all sides. A single mode's is less sure than a group's, above all at a low frequency.", "In a metal the axes are much less sure than their mean.", "Left out are defects, melting and other changes of phase, and any anharmonicity beyond the modes' shift with strain.", "A mean coefficient is over the directions, and at one temperature unless a range is named. The bulk moduli are Reuss's bound. Those at 0 and 300 K are the static lattice's at those temperatures' volumes, so they have only the softening that comes from swelling. The modes are grouped by frequency, and their Grüneisen parameters are weighted by heat capacity. Those, the thermal pressures and any compliances are at the volume of 0 K with zero-point motion, and the mean coefficient is the thermal pressure over three times the modulus there.", "Wavevectors q are in the reciprocal axes of the conventional cell.", "The remaining notes are on the crystal's structure and ground state.", "A real form can lie above another if it is made at high pressure or temperature. DFT can also misrank two forms, as r²SCAN puts rutile above anatase, and hcp Co above bcc."], "caution": "Some of these results are doubtful; see the notes after them.", "values": {"mean_linear_expansion_at_300_K_1e-6_per_K": 14.2, "expansion_by_axis_at_300_K_1e-6_per_K": {"a": 16.0, "b": 16.0, "c": 10.6}, "thermal_pressure_by_axis_at_300_K_MPa_per_K": {"a": 3.8, "b": 3.8, "c": 3.8}, "compliances_at_0_K_per_TPa": {"S11 + S12": 12.2, "S13": -8.11, "S33": 19.1}, "mean_linear_expansion_by_temperature_1e-6_per_K": {"100 K": 12.3, "200 K": 13.9, "300 K": 14.2, "400 K": 14.3, "500 K": 14.4, "700 K": 14.5, "1000 K": 14.6, "1300 K": null}, "mean_linear_expansion_from_300_to_1000_K_1e-6_per_K": 14.4, "fully_quasi_harmonic_expansion_at_300_K_1e-6_per_K": 15.8, "mean_gruneisen_parameter_at_300_K": 2.14, "mean_frequency_by_third_of_the_modes_cm-1": {"lowest": 59, "middle": 92, "highest": 136}, "gruneisen_parameter_by_third_of_the_modes": {"lowest": 2.2, "middle": 2.3, "highest": 2.0}, "part_of_mean_expansion_by_third_of_the_modes_1e-6_per_K": {"lowest": 4.7, "middle": 5.1, "highest": 4.3}, "thermal_pressure_at_300_K_MPa_per_K": 3.8, "zero_point_swelling_percent_of_volume": 0.3, "volume_at_300_K_Å3_per_atom": 23.56, "density_at_300_K_g_per_cm3": 8.38, "static_bulk_modulus_GPa": 90, "bulk_modulus_at_0_K_GPa": 89, "bulk_modulus_at_300_K_GPa": 85, "heat_capacity_at_constant_pressure_at_300_K_J_per_K_mol_atoms": 25.7, "specific_heat_at_300_K_J_per_g_K": 0.216, "electrons_part_of_heat_capacity_J_per_K_mol_atoms": 0.5, "calculated_wavevectors": [{"at": "q = (1/4, 0, 0)", "percent_of_zone": 50.0, "modes_as_cm-1_and_gruneisen_parameter": [[20, 1.7], [27, 1.7], [43, 2.3], [59, 1.4], [61, 1.9], [65, 2.1], [73, 2.6], [73, 2.3], [78, 1.9], [81, 4.2], [82, 2.1], [82, 2.4], [84, 4.1], [92, 2.1], [96, 2.0], [99, 3.0], [103, 2.4], [105, 1.8], [119, 1.8], [123, 1.8], [124, 2.0], [126, 2.0], [135, 1.7], [141, 2.0], [142, 2.0], [155, 1.9], [167, 2.3]]}, {"at": "q = (1/4, 0, 1/2)", "percent_of_zone": 50.0, "modes_as_cm-1_and_gruneisen_parameter": [[48, 0.5], [51, 0.7], [59, 2.5], [62, 3.5], [67, 1.8], [68, 3.1], [69, 1.6], [71, 3.7], [73, 2.3], [76, 3.4], [82, 2.4], [83, 1.8], [90, 1.8], [92, 2.4], [98, 2.7], [98, 1.4], [102, 1.7], [102, 2.2], [105, 1.9], [109, 2.5], [129, 2.1], [129, 2.0], [131, 2.1], [138, 2.0], [144, 2.1], [150, 1.8], [177, 2.21]]}]}, "structure": {"cell": {"a": 7.655, "c": 4.123}, "sites": [["La", "3f", 0.4144, 0, 0], ["Rh", "1a", 0, 0, 0], ["Rh", "2d", "1/3", "2/3", 0.5], ["In", "3g", 0.7556, 0, 0.5]], "relaxed_in": "r²SCAN", "starting_structure": "a calculated one from the Materials Project"}, "ground_state": {"method": "r²SCAN", "program": "dft", "energy_above_hull_meV_per_atom": 14, "magnetic_order": "none"}, "notes_on_the_results": {"notes": ["The wavevectors were chosen by the learned potentials PET-MAD and PET-OMat, which give 19.8 and 13.5 × 10⁻⁶/K for the mean coefficient at 300 K, on structures that the potentials relaxed and DFT didn't. To judge by them, this set may miss the mean coefficient by 1.3 × 10⁻⁶/K, and an axis by 2.6.", "By 1300 K its length along an axis has changed by over 1.7%, beyond which this first-order theory isn't trusted. At face value, and if the crystal stays solid, its mean coefficient is 14.6 × 10⁻⁶/K at 1300 K, which isn't counted as a result.", "No mode at these wavevectors has a negative Grüneisen parameter.", "In DFT the crystal has no imaginary mode at the wavevectors that were calculated for these numbers, near the volume that zero-point motion gives it. The electrons are smeared by 0.25 eV, which can hide an instability that comes from states near the Fermi level. The crystal is stable throughout the zone in the learned potentials PET-MAD and PET-OMat, on structures that the potentials relaxed and DFT didn't.", "A separate calculation of its harmonic spectrum, by frozen waves, found no imaginary mode at its own wavevectors.", "The remaining notes are on the crystal's structure and ground state.", "The crystal lies 14 meV per atom above another structure of this formula, one built by analogy with a form of LuRhIn, in space group Pnma."]}, "run_times": {"this_property": ["The learned potential PET-MAD, relaxation, and quasi-harmonic phonons in supercells (9-atom unit cell): 96 s on 4 vCPUs (Intel Xeon).", "The learned potential PET-OMat, relaxation, and quasi-harmonic phonons in supercells (9-atom unit cell): 61 s on 4 vCPUs (Intel Xeon).", "r²SCAN single point, 14 runs (9 atoms, 396 k-points): 14 to 62 s each on 4 vCPUs, summing to 7.8 min.", "r²SCAN single point, 64 runs (36 atoms): from 39 s (32 k-points) to 2.7 min (36 k-points) on 16 vCPUs, summing to 91 min.", "Together these used 25 vCPU-hours."]}}